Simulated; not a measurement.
{"formula": "Sc3RuC4", "space_group": "C2/m", "property": "surface energy and work function", "of": {"face": "(2 0 -1)", "terminations": ["Sc, with 2 C at 0.30 Å, Sc at 1.11 Å and Ru at 1.37 Å beneath it as cut", "2 C, with Sc at 0.81 Å and Ru at 1.07 Å beneath it as cut"]}, "method": {"name": "r²SCAN on a slab", "program": "dft", "known_error": "In our r²SCAN tests, work functions were 0.2 eV too low on average and up to 0.7 (37 faces of 16 crystals), and five elements' mean surface energies within 21% of measurement; compounds' are untested."}, "notes": ["The surface stress is rough: in our test on one face of a metal, it went from 0.8 to 1.9 N/m with the mesh and the thickness.", "The slab's two sides differ, so its energy and stress are their means, and any pair of numbers is in the order of the terminations.", "The slab is bare and stoichiometric. A learned potential (PET-OMat) chose its cut and starting positions, from which r²SCAN relaxed it, with its middle held. A reconstruction may have been missed, and no other thickness was tried."], "values": {"mean_surface_energy_J_per_m2": 2.35, "work_function_eV": [3.29, 4.24], "mean_tensile_surface_stress_averaged_over_directions_N_per_m": 0.4, "outer_atoms_move_out_from_slab_middle_A": [{"Sc": -0.13}, {"C": -0.12}]}, "structure": {"cell": {"a": 12.803, "b": 4.471, "c": 6.678, "beta": 105.13}, "sites": [["Sc", "2a", 0, 0, 0], ["Sc", "2c", 0, 0, 0.5], ["Sc", "4i", 0.3094, 0, 0.4044], ["Sc", "4i", 0.3113, 0, 0.9061], ["Ru", "4i", 0.4997, 0, 0.2641], ["C", "8j", 0.1285, 0.1596, 0.315], ["C", "8j", 0.1294, 0.1592, 0.8138]], "relaxed_in": "r²SCAN", "starting_structure": "a measured one from the Crystallography Open Database", "slab": {"atoms": 32, "thickness_A": 10.4, "surface_cell": {"a": 4.47, "b": 8.26, "gamma": 74.3}}}, "ground_state": {"method": "r²SCAN", "program": "dft", "energy_above_hull_meV_per_atom": 0, "magnetic_order": "none"}, "notes_on_the_results": {"notes": ["The cut breaks 33.7 Sc–C (2.35 to 2.42 Å), 19.7 Sc–Sc (3.15 to 3.34 Å) and 11.2 Sc–Ru (2.85 to 2.93 Å) bonds per nm², for the two new faces together.", "Another cut of this face gives 2.3 J/m²."]}, "run_times": {"this_property": ["The learned potential PET-OMat, first guess at the structure, which DFT may not use (16 atoms): 11 s on 4 vCPUs (AMD EPYC).", "The learned potential PET-OMat, screening and relaxations of candidate slabs, 3 runs (at most 112 atoms): from 2.1 min (1 face) to 9.5 min (16 faces) on 16 vCPUs (AMD EPYC), summing to 14 min.", "r²SCAN relaxation in a fixed cell, 6 runs (cell with vacuum): from 36 s (32 atoms, 54 k-points, 6 steps) to 2.5 min (64 atoms, 25 k-points, 9 steps) on 16 vCPUs (AMD EPYC), summing to 10 min.", "r²SCAN single point, 11 runs: from 33 s (32 atoms, 117 k-points, cell with vacuum) to 98 s (64 atoms, 49 k-points, cell with vacuum) on 16 vCPUs (AMD EPYC), summing to 12 min.", "Together these used 9.6 vCPU-hours.", "These runs were for 6 cuts of its faces together."]}}